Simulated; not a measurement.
{"formula": "Sr2Pt4P3", "space_group": "I-4m2", "property": "optical response and colour of a metal", "method": {"name": "r²SCAN", "program": "dft", "known_error": "In our tests on 21 metals, its reflectance near 633 nm missed the measured one by 4 percentage points in the median, but by 19 to 28 in copper, TiN and AuAl₂, and in an earlier test by 38 in VN."}, "notes": ["The spectrum is that of independent particles, without local fields or spin–orbit coupling. The free electrons' damping isn't calculated, but taken as 0.1 eV. The transitions between bands are smeared by 0.1 eV, and their lifetimes, which would smooth peaks and dips, are left out.", "A reflectance is a flat surface's at normal incidence, and the colour is that of its mirror reflection in daylight. They and ε are means over polarisations. The film is free-standing and has that mean ε, and the sunlight is AM1.5G. The sphere is far smaller than the wavelength, and a value for a range is a mean over photon energy. The dip is the lowest clear local minimum from 390 to 750 nm, and its place is only rough.", "The lowest plasmon is taken as the first energy at which ε₁ rises through zero with an ε₂ under 2, or under 5 if that zero is sharp. The strongest peak of energy loss can lie far higher. Over 8 eV ε₁ often grazes zero, so the plasmon can be many eV wide, and another zero could have counted. Its energy hasn't been tested against measurement."], "structure": {"cell": {"a": 4.202, "c": 19.22}, "sites": [["Sr", "4e", 0, 0, 0.129], ["Pt", "4e", 0, 0, 0.3056], ["Pt", "4f", 0, 0.5, 0.4998], ["P", "2c", 0, 0.5, 0.25], ["P", "4e", 0, 0, 0.4275]], "relaxed_in": "r²SCAN", "starting_structure": "a calculated one, made by putting other elements into a structure from the Materials Project or the Crystallography Open Database and relaxing it with the learned potential PET-OMat"}, "values": {"unscreened_plasma_energy_of_free_electrons_eV": 3.02, "least_unscreened_plasma_energy_over_polarisations_eV": 1.71, "polarisation_of_plasmon_and_onset": "across c", "lowest_plasmon_eV": 14.6, "interband_onset_eV": null, "reflectance_percent": {"450 nm": 36, "550 nm": 43, "633 nm": 45, "650 nm": 46}, "permittivity_at_633_nm": {"ε1": 2.4, "ε2": 13}, "dip_in_reflectance": {"wavelength_nm": 480, "reflectance_percent": 35}, "interband_ε2": {"0.5 eV": 29, "0.75 eV": 19, "1 eV": 22, "1.25 eV": 20, "1.5 eV": 19, "2 eV": 13, "3 eV": 11, "5 eV": 6.7}, "colour_CIELAB": {"L*": 71, "a*": 2, "b*": 6, "C*": 7}, "sunlight_absorbed_by_an_opaque_piece_percent": 51, "daylight_through_a_10_nm_film_percent": 35, "width_of_hyperbolic_range_eV": 0.04, "absorption_of_a_small_sphere_in_water_um2_per_um3": {"400 to 700 nm": 18, "700 to 1350 nm": 6.9}, "mean_interband_ε2_from_800_to_2500_nm": 21}, "ground_state": {"method": "r²SCAN", "program": "dft", "energy_above_hull_meV_per_atom": 12, "magnetic_order": "none"}, "notes_on_the_results": {"notes": ["The DFT code found the electrons' ground state again for the spectrum, with its own PAW datasets, at the structure that an earlier build had relaxed. The spectrum's ε₁ includes, at each photon energy, the part from the empty bands above those that are summed, and from the atoms' cores where their datasets allow that.", "The free electrons' plasma energy is 3.02 eV (3.5 across c and 1.7 along c). The plasmon is given for light polarised across c, where the crystal conducts best. That polarisation's ε₁ first rises through zero at 0.97 eV, but with an ε₂ of 21 that is too damped to count as a plasmon. The lowest zero that is sharp, or has little loss, is the plasmon at 14.60 eV.", "For light polarised across c, the ε₂ of the transitions between bands is already over 1 at 0.3 eV, the lowest energy that is looked at, so no onset is given. A clear window, in which it stays under 1 just above the plasmon, is looked for only where the plasmon lies under 5 eV.", "At 633 nm, by axis, ε is −0.30 + 9.6i across c and 7.8 + 21i along c. Depending on the polarisation, it reflects 42% across c and 50% along c, a contrast of 8 points.", "The absorption of a small sphere of it in water has no strong, clear peak between 0.5 and 5 eV, but rises to 55 μm² per μm³ by 5 eV. The sphere's plasmon needs ε₁ near −3.5 and a small ε₂.", "From 1.09 eV to 1.98 eV, ε₁ is negative for one polarisation and positive for another, and that is the widest of several such stretches. But to count as hyperbolic it has to be larger in size than ε₂ in both, and no such range is 0.05 eV wide. Within that stretch it comes nearest at 1.68 eV, where ε is −3.6 + 13i across c and 9.6 + 20i along c."]}, "run_times": {"this_property": ["r²SCAN single point with independent-particle optics (9 atoms, 400 k-points, 81 empty bands, k·p interpolation between 200 of the k-points): 3.0 min on 16 vCPUs (Intel Xeon)."]}}